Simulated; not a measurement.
{"material": "amorphous Zr₀.₆Si₀.₄O₁.₇₁N₀.₁₉ on 4H-SiC", "family": "amorphous insulators on GaN and silicon carbide", "design": {"channel": "4H-SiC", "host": "Zr", "guest": "Si", "share": 0.4, "nitrogen": 0.1}, "what": "one periodic stack of amorphous Zr₀.₆Si₀.₄O₁.₇₁N₀.₁₉ and 4H-SiC(0001), with two interfaces", "formula": "Zr21C120H24N8O70Si134", "method": "Quenched from the melt with the learned potential PET-MAD, and partly relaxed in r²SCAN with the channel's inner planes held. The barriers use this stack's line-up, HSE06 edges for the channel, and dielectric-dependent PBE0 edges for the vibrating glass. The channel is two mirrored halves, whose backs are capped with hydrogen and face each other across a gap.", "check_against_measurements": {"summary": "Barriers for holes were compared with 18 photoemission values from three groups, mostly of simple oxides on GaN. A change of insulator within one group's values was 0.63 eV off, against 1.03 eV for predicting no change, but among the metal oxides alone it was hardly better than predicting no change. Barriers for electrons failed the same check (1.6 eV off, no better than no change), and oxynitrides, the interface's own dipole and the other properties are unchecked.", "properties": {"barrier for holes": {"bar": "missed, with an error in a change of 0.63 eV, where 0.5 was allowed and predicting no change gives 1.03", "least_change_taken_as_resolved": "0.65 eV"}}, "failed": {"barrier for electrons": "an error in a change of 1.63 eV, against a bar of 0.50 and 1.60 for predicting no change"}}, "known_limit": "Against 12 measured cases on GaN and SiC, ten of this method's conduction edges were within about 0.8 eV, as often high as low. MgO's was about 3 eV too low, and that of an oxide of Al and Ti 1.5 eV too high. So a change in the barrier for electrons between insulators was no better than predicting none.", "caveats": ["By our own rule, a cell is partly crystallised if its cations' strongest Bragg peak is over half a perfect crystal's. Glassy ones have 0.15 to 0.4 of it, and some lie between.", "The hybrid's gaps of these glasses can miss those of real films by about 2 eV either way. Silica's is 9.9 eV against a measured 8.9 (Afanas'ev and Stesmans, 2000), and MgO's barriers on GaN are 2.3 eV for holes and 0.1 for electrons, against a measured 1.2 and 2.8 (Supardan and colleagues, 2019)."], "quench_ps": 13.8, "partly_crystallised": false, "strongest_bragg_peak_of_the_cations": 0.343, "barriers_ev": {"electrons": 1.218, "holes": 1.673}, "r2scan_gap_at_one_k_point_ev": 1.712, "largest_force_left_ev_angstrom": 0.072, "structure_from_learned_potential": {"lattice_angstrom": [[9.228, 5.328, 0.0], [-9.228, 5.328, 0.0], [0.0, 0.0, 45.092]], "sites_fractional": [["Si", 0.0022, 0.5032, 0.6075], ["Si", 0.1672, 0.831, 0.607], ["Si", 0.0005, 0.0004, 0.608], ["Si", 0.1615, 0.3333, 0.6066], ["Si", 0.3315, 0.6661, 0.6057], ["Si", 0.3217, 0.1599, 0.6109], ["Si", 0.4847, 0.4926, 0.6089], ["Si", 0.665, 0.8343, 0.6007], ["Si", 0.5066, 0.0078, 0.6098], ["Si", 0.6669, 0.3352, 0.6086], ["Si", 0.8351, 0.6677, 0.6079], ["Si", 0.8372, 0.1777, 0.608], ["C", 0.1673, 0.6672, 0.5925], ["C", 0.3354, 0.0015, 0.5956], ["C", 0.164, 0.1666, 0.5938], ["C", 0.3287, 0.4991, 0.5923], ["C", 0.4998, 0.8374, 0.594], ["C", 0.494, 0.33, 0.5965], ["C", 0.6616, 0.6633, 0.5959], ["C", 0.8332, 0.0034, 0.5953], ["C", 0.6684, 0.17, 0.5937], ["C", 0.8327, 0.5012, 0.5938], ["C", 0.9998, 0.8347, 0.5935], ["C", 0.9995, 0.3367, 0.5926], ["Si", 0.1662, 0.6662, 0.5514], ["Si", 0.3342, 0.0012, 0.5528], ["Si", 0.167, 0.1665, 0.5521], ["Si", 0.332, 0.4991, 0.5513], ["Si", 0.4996, 0.8346, 0.5513], ["Si", 0.498, 0.3318, 0.5531], ["Si", 0.6654, 0.6651, 0.5518], ["Si", 0.8339, 0.0014, 0.5516], ["Si", 0.667, 0.1678, 0.5521], ["Si", 0.8335, 0.4999, 0.5521], ["Si", 0.0006, 0.8336, 0.5519], ["Si", 0.9997, 0.3343, 0.5515], ["C", 0.1667, 0.5, 0.5381], ["C", 0.3333, 0.8333, 0.5381], ["C", 0.1667, 1.0, 0.5381], ["C", 0.3333, 0.3333, 0.5381], ["C", 0.5, 0.6667, 0.5381], ["C", 0.5, 0.1667, 0.5381], ["C", 0.6667, 0.5, 0.5381], ["C", 0.8333, 0.8333, 0.5381], ["C", 0.6667, 1.0, 0.5381], ["C", 0.8333, 0.3333, 0.5381], ["C", 0.0, 0.6667, 0.5381], ["C", 0.0, 0.1667, 0.5381], ["Si", 0.1667, 0.5, 0.4961], ["Si", 0.3333, 0.8333, 0.4961], ["Si", 0.1667, 1.0, 0.4961], ["Si", 0.3333, 0.3333, 0.4961], ["Si", 0.5, 0.6667, 0.4961], ["Si", 0.5, 0.1667, 0.4961], ["Si", 0.6667, 0.5, 0.4961], ["Si", 0.8333, 0.8333, 0.4961], ["Si", 0.6667, 1.0, 0.4961], ["Si", 0.8333, 0.3333, 0.4961], ["Si", 0.0, 0.6667, 0.4961], ["Si", 0.0, 0.1667, 0.4961], ["C", 0.1667, 0.6667, 0.4821], ["C", 0.3333, 0.0, 0.4821], ["C", 0.1667, 0.1667, 0.4821], ["C", 0.3333, 0.5, 0.4821], ["C", 0.5, 0.8333, 0.4821], ["C", 0.5, 0.3333, 0.4821], ["C", 0.6667, 0.6667, 0.4821], ["C", 0.8333, 0.0, 0.4821], ["C", 0.6667, 0.1667, 0.4821], ["C", 0.8333, 0.5, 0.4821], ["C", 0.0, 0.8333, 0.4821], ["C", 0.0, 0.3333, 0.4821], ["Si", 0.1667, 0.6667, 0.4402], ["Si", 0.3333, 0.0, 0.4402], ["Si", 0.1667, 0.1667, 0.4402], ["Si", 0.3333, 0.5, 0.4402], ["Si", 0.5, 0.8333, 0.4402], ["Si", 0.5, 0.3333, 0.4402], ["Si", 0.6667, 0.6667, 0.4402], ["Si", 0.8333, 0.0, 0.4402], ["Si", 0.6667, 0.1667, 0.4402], ["Si", 0.8333, 0.5, 0.4402], ["Si", 0.0, 0.8333, 0.4402], ["Si", 0.0, 0.3333, 0.4402], ["C", 1.0, 0.5, 0.4264], ["C", 0.1667, 0.8333, 0.4264], ["C", 0.0, 0.0, 0.4264], ["C", 0.1667, 0.3333, 0.4264], ["C", 0.3333, 0.6667, 0.4264], ["C", 0.3333, 0.1667, 0.4264], ["C", 0.5, 0.5, 0.4264], ["C", 0.6667, 0.8333, 0.4264], ["C", 0.5, 1.0, 0.4264], ["C", 0.6667, 0.3333, 0.4264], ["C", 0.8333, 0.6667, 0.4264], ["C", 0.8333, 0.1667, 0.4264], ["Si", 1.0, 0.5, 0.3844], ["Si", 0.1667, 0.8333, 0.3844], ["Si", 0.0, 0.0, 0.3844], ["Si", 0.1667, 0.3333, 0.3844], ["Si", 0.3333, 0.6667, 0.3844], ["Si", 0.3333, 0.1667, 0.3844], ["Si", 0.5, 0.5, 0.3844], ["Si", 0.6667, 0.8333, 0.3844], ["Si", 0.5, 1.0, 0.3844], ["Si", 0.6667, 0.3333, 0.3844], ["Si", 0.8333, 0.6667, 0.3844], ["Si", 0.8333, 0.1667, 0.3844], ["C", 0.1667, 0.6667, 0.3704], ["C", 0.3333, 0.0, 0.3704], ["C", 0.1667, 0.1667, 0.3704], ["C", 0.3333, 0.5, 0.3704], ["C", 0.5, 0.8333, 0.3704], ["C", 0.5, 0.3333, 0.3704], ["C", 0.6667, 0.6667, 0.3704], ["C", 0.8333, 0.0, 0.3704], ["C", 0.6667, 0.1667, 0.3704], ["C", 0.8333, 0.5, 0.3704], ["C", 0.0, 0.8333, 0.3704], ["C", 0.0, 0.3333, 0.3704], ["H", 0.1667, 0.6667, 0.3467], ["H", 0.3333, 0.0, 0.3467], ["H", 0.1667, 0.1667, 0.3467], ["H", 0.3333, 0.5, 0.3467], ["H", 0.5, 0.8333, 0.3467], ["H", 0.5, 0.3333, 0.3467], ["H", 0.6667, 0.6667, 0.3467], ["H", 0.8333, 0.0, 0.3467], ["H", 0.6667, 0.1667, 0.3467], ["H", 0.8333, 0.5, 0.3467], ["H", 0.0, 0.8333, 0.3467], ["H", 0.0, 0.3333, 0.3467], ["Si", 0.0061, 0.5073, 0.9971], ["Si", 0.1717, 0.8384, 0.0008], ["Si", 0.008, 0.003, 0.9968], ["Si", 0.1724, 0.3401, 0.9978], ["Si", 0.3366, 0.6714, 0.0016], ["Si", 0.3387, 0.1723, 0.0012], ["Si", 0.5059, 0.5049, 0.9994], ["Si", 0.6655, 0.8308, 0.9987], ["Si", 0.5029, 0.0021, 0.0021], ["Si", 0.6698, 0.3324, 0.0014], ["Si", 0.8353, 0.6634, 0.0021], ["Si", 0.8333, 0.1675, 0.9991], ["C", 0.1687, 0.6699, 0.0141], ["C", 0.3365, 0.0039, 0.0147], ["C", 0.169, 0.1718, 0.0131], ["C", 0.3371, 0.5026, 0.0134], ["C", 0.5035, 0.8355, 0.0146], ["C", 0.5054, 0.3389, 0.0141], ["C", 0.67, 0.6688, 0.0142], ["C", 0.8366, 0.0003, 0.0112], ["C", 0.6701, 0.1674, 0.0157], ["C", 0.8382, 0.4984, 0.0144], ["C", 0.0023, 0.8355, 0.0136], ["C", 0.0036, 0.3373, 0.0112], ["Si", 0.1662, 0.6668, 0.0558], ["Si", 0.3336, 0.0006, 0.0563], ["Si", 0.1663, 0.1677, 0.0552], ["Si", 0.3337, 0.4996, 0.0556], ["Si", 0.501, 0.8337, 0.0562], ["Si", 0.501, 0.3347, 0.0559], ["Si", 0.6669, 0.6671, 0.0559], ["Si", 0.8341, 0.9998, 0.0546], ["Si", 0.6675, 0.1669, 0.0566], ["Si", 0.8347, 0.4993, 0.056], ["Si", 0.0004, 0.8343, 0.0556], ["Si", 0.0007, 0.3343, 0.0547], ["C", 0.1667, 0.5, 0.0697], ["C", 0.3333, 0.8333, 0.0697], ["C", 0.1667, 1.0, 0.0697], ["C", 0.3333, 0.3333, 0.0697], ["C", 0.5, 0.6667, 0.0697], ["C", 0.5, 0.1667, 0.0697], ["C", 0.6667, 0.5, 0.0697], ["C", 0.8333, 0.8333, 0.0697], ["C", 0.6667, 1.0, 0.0697], ["C", 0.8333, 0.3333, 0.0697], ["C", 0.0, 0.6667, 0.0697], ["C", 0.0, 0.1667, 0.0697], ["Si", 0.1667, 0.5, 0.1117], ["Si", 0.3333, 0.8333, 0.1117], ["Si", 0.1667, 1.0, 0.1117], ["Si", 0.3333, 0.3333, 0.1117], ["Si", 0.5, 0.6667, 0.1117], ["Si", 0.5, 0.1667, 0.1117], ["Si", 0.6667, 0.5, 0.1117], ["Si", 0.8333, 0.8333, 0.1117], ["Si", 0.6667, 1.0, 0.1117], ["Si", 0.8333, 0.3333, 0.1117], ["Si", 0.0, 0.6667, 0.1117], ["Si", 0.0, 0.1667, 0.1117], ["C", 0.1667, 0.6667, 0.1257], ["C", 0.3333, 0.0, 0.1257], ["C", 0.1667, 0.1667, 0.1257], ["C", 0.3333, 0.5, 0.1257], ["C", 0.5, 0.8333, 0.1257], ["C", 0.5, 0.3333, 0.1257], ["C", 0.6667, 0.6667, 0.1257], ["C", 0.8333, 0.0, 0.1257], ["C", 0.6667, 0.1667, 0.1257], ["C", 0.8333, 0.5, 0.1257], ["C", 0.0, 0.8333, 0.1257], ["C", 0.0, 0.3333, 0.1257], ["Si", 0.1667, 0.6667, 0.1675], ["Si", 0.3333, 0.0, 0.1675], ["Si", 0.1667, 0.1667, 0.1675], ["Si", 0.3333, 0.5, 0.1675], ["Si", 0.5, 0.8333, 0.1675], ["Si", 0.5, 0.3333, 0.1675], ["Si", 0.6667, 0.6667, 0.1675], ["Si", 0.8333, 0.0, 0.1675], ["Si", 0.6667, 0.1667, 0.1675], ["Si", 0.8333, 0.5, 0.1675], ["Si", 0.0, 0.8333, 0.1675], ["Si", 0.0, 0.3333, 0.1675], ["C", 1.0, 0.5, 0.1814], ["C", 0.1667, 0.8333, 0.1814], ["C", 0.0, 0.0, 0.1814], ["C", 0.1667, 0.3333, 0.1814], ["C", 0.3333, 0.6667, 0.1814], ["C", 0.3333, 0.1667, 0.1814], ["C", 0.5, 0.5, 0.1814], ["C", 0.6667, 0.8333, 0.1814], ["C", 0.5, 1.0, 0.1814], ["C", 0.6667, 0.3333, 0.1814], ["C", 0.8333, 0.6667, 0.1814], ["C", 0.8333, 0.1667, 0.1814], ["Si", 1.0, 0.5, 0.2234], ["Si", 0.1667, 0.8333, 0.2234], ["Si", 0.0, 0.0, 0.2234], ["Si", 0.1667, 0.3333, 0.2234], ["Si", 0.3333, 0.6667, 0.2234], ["Si", 0.3333, 0.1667, 0.2234], ["Si", 0.5, 0.5, 0.2234], ["Si", 0.6667, 0.8333, 0.2234], ["Si", 0.5, 1.0, 0.2234], ["Si", 0.6667, 0.3333, 0.2234], ["Si", 0.8333, 0.6667, 0.2234], ["Si", 0.8333, 0.1667, 0.2234], ["C", 0.1667, 0.6667, 0.2373], ["C", 0.3333, 0.0, 0.2373], ["C", 0.1667, 0.1667, 0.2373], ["C", 0.3333, 0.5, 0.2373], ["C", 0.5, 0.8333, 0.2373], ["C", 0.5, 0.3333, 0.2373], ["C", 0.6667, 0.6667, 0.2373], ["C", 0.8333, 0.0, 0.2373], ["C", 0.6667, 0.1667, 0.2373], ["C", 0.8333, 0.5, 0.2373], ["C", 0.0, 0.8333, 0.2373], ["C", 0.0, 0.3333, 0.2373], ["H", 0.1667, 0.6667, 0.2611], ["H", 0.3333, 0.0, 0.2611], ["H", 0.1667, 0.1667, 0.2611], ["H", 0.3333, 0.5, 0.2611], ["H", 0.5, 0.8333, 0.2611], ["H", 0.5, 0.3333, 0.2611], ["H", 0.6667, 0.6667, 0.2611], ["H", 0.8333, 0.0, 0.2611], ["H", 0.6667, 0.1667, 0.2611], ["H", 0.8333, 0.5, 0.2611], ["H", 0.0, 0.8333, 0.2611], ["H", 0.0, 0.3333, 0.2611], ["O", 0.7766, 0.8546, 0.7109], ["Zr", 0.6114, 0.3073, 0.8951], ["O", 0.5371, 0.0236, 0.6456], ["Zr", 0.6441, 0.6427, 0.7123], ["O", 0.1683, 0.2135, 0.7831], ["Si", 0.3844, 0.5736, 0.664], ["O", 0.2791, 0.7181, 0.8995], ["O", 0.5128, 0.4051, 0.7251], ["O", 0.1499, 0.2141, 0.8867], ["O", 0.1497, 0.0812, 0.8324], ["O", 0.892, 0.4031, 0.6941], ["O", 0.4501, 0.3356, 0.803], ["Zr", 0.2997, 0.8066, 0.7998], ["O", 0.7517, 0.2516, 0.8668], ["O", 0.2799, 0.1323, 0.647], ["O", 0.4094, 0.2734, 0.9084], ["Zr", 0.9365, 0.4334, 0.8609], ["Zr", 0.6847, 0.1881, 0.6721], ["O", 0.2631, 0.9209, 0.8669], ["O", 0.4302, 0.6753, 0.7333], ["O", 0.3314, 0.6726, 0.9658], ["O", 0.5, 0.6365, 0.8245], ["N", 0.04, 0.0105, 0.959], ["O", 0.6398, 0.6625, 0.868], ["O", 0.3446, 0.4546, 0.8632], ["O", 0.6969, 0.5693, 0.8077], ["O", 0.1592, 0.0207, 0.7526], ["O", 0.8998, 0.9145, 0.8061], ["Si", 0.0317, 0.9014, 0.8244], ["O", 0.8112, 0.4897, 0.9147], ["O", 0.4398, 0.4776, 0.644], ["N", 0.3219, 0.8332, 0.7496], ["O", 0.8835, 0.0541, 0.7497], ["O", 0.6275, 0.155, 0.9173], ["O", 0.7675, 0.0855, 0.8213], ["Si", 0.2077, 0.7522, 0.8706], ["O", 0.1903, 0.0134, 0.9154], ["O", 0.5148, 0.52, 0.9628], ["O", 0.6133, 0.2345, 0.7078], ["Zr", 0.5472, 0.4678, 0.8398], ["O", 0.7979, 0.4577, 0.7509], ["Si", 0.5813, 0.6628, 0.9403], ["Zr", 0.9986, 0.6718, 0.6688], ["O", 0.9746, 0.2945, 0.7829], ["O", 0.4357, 0.0272, 0.809], ["O", 0.0137, 0.5157, 0.6436], ["O", 0.9933, 0.7484, 0.9238], ["Zr", 0.0904, 0.1793, 0.7423], ["O", 0.5344, 0.6702, 0.6808], ["Zr", 0.6166, 0.4415, 0.7709], ["Zr", 0.5962, 0.0807, 0.8411], ["Zr", 0.6618, 0.7598, 0.7974], ["O", 0.4709, 0.2059, 0.759], ["O", 0.1826, 0.568, 0.7828], ["Zr", 0.1979, 0.9006, 0.7258], ["O", 0.6461, 0.6432, 0.7584], ["O", 0.2738, 0.7016, 0.8426], ["O", 0.8312, 0.1286, 0.6965], ["Si", 0.171, 0.3574, 0.8689], ["O", 0.8049, 0.1626, 0.9629], ["N", 0.0199, 0.5323, 0.9579], ["N", 0.1446, 0.8666, 0.8038], ["O", 0.828, 0.6346, 0.9666], ["Si", 0.4855, 0.8361, 0.7494], ["N", 0.0663, 0.6531, 0.7173], ["O", 0.3377, 0.1012, 0.7076], ["N", 0.4859, 0.2224, 0.8568], ["O", 0.9539, 0.8315, 0.8556], ["O", 0.1138, 0.1648, 0.6926], ["Zr", 0.2279, 0.2092, 0.9357], ["O", 0.0962, 0.361, 0.7277], ["Si", 0.8818, 0.5119, 0.7196], ["O", 0.6722, 0.3283, 0.6445], ["O", 0.6387, 0.8035, 0.9629], ["Si", 0.094, 0.9033, 0.9418], ["Si", 0.1329, 0.0556, 0.6687], ["O", 0.3483, 0.1881, 0.9655], ["Zr", 0.2797, 0.1135, 0.8733], ["N", 0.0731, 0.3448, 0.8369], ["Si", 0.478, 0.2337, 0.7229], ["Zr", 0.2121, 0.5842, 0.7336], ["Zr", 0.2141, 0.5664, 0.9323], ["Si", 0.0576, 0.4371, 0.8034], ["O", 0.1778, 0.8502, 0.9645], ["O", 0.5168, 0.0162, 0.9661], ["O", 0.0887, 0.9033, 0.687], ["Zr", 0.8285, 0.6792, 0.8856], ["O", 0.1845, 0.3553, 0.9599], ["O", 0.7187, 0.6932, 0.9208], ["O", 0.1485, 0.3323, 0.6424], ["O", 0.0014, 0.0053, 0.6441], ["O", 0.6094, 0.9605, 0.7281], ["O", 0.1586, 0.8115, 0.6424], ["Si", 0.9096, 0.5874, 0.9424], ["Zr", 0.2982, 0.1125, 0.7917], ["O", 0.5479, 0.9029, 0.8625], ["O", 0.7305, 0.4846, 0.8634], ["Zr", 0.0355, 0.318, 0.679], ["O", 0.0323, 0.6466, 0.8732], ["N", 0.5347, 0.838, 0.7846], ["Zr", 0.4644, 0.6917, 0.8691], ["O", 0.952, 0.488, 0.8183], ["O", 0.8439, 0.6701, 0.6437], ["O", 0.2466, 0.5116, 0.6872], ["O", 0.8555, 0.2039, 0.6439], ["O", 0.4467, 0.6275, 0.917], ["Si", 0.6555, 0.158, 0.9518], ["O", 0.8069, 0.5951, 0.7014], ["Zr", 0.9675, 0.1434, 0.8106], ["O", 0.1019, 0.4292, 0.8919], ["O", 0.6674, 0.3092, 0.9651], ["O", 0.3484, 0.6702, 0.6414], ["Si", 0.7742, 0.9985, 0.7208]]}, "structure_after_r2scan": {"lattice_angstrom": [[9.228, 5.328, 0.0], [-9.228, 5.328, 0.0], [0.0, 0.0, 45.092]], "sites_fractional": [["Si", 0.0007, 0.5023, 0.6076], ["Si", 0.1664, 0.8297, 0.607], ["Si", 0.0, 0.9988, 0.6081], ["Si", 0.1607, 0.3318, 0.6069], ["Si", 0.3308, 0.6642, 0.606], ["Si", 0.321, 0.1582, 0.6111], ["Si", 0.4843, 0.4912, 0.609], ["Si", 0.6643, 0.8328, 0.6012], ["Si", 0.5053, 0.0049, 0.6098], ["Si", 0.6659, 0.333, 0.6091], ["Si", 0.8337, 0.6664, 0.6079], ["Si", 0.8367, 0.1757, 0.608], ["C", 0.167, 0.666, 0.5926], ["C", 0.3346, 0.0001, 0.5956], ["C", 0.1635, 0.1655, 0.5939], ["C", 0.3281, 0.4976, 0.5924], ["C", 0.4988, 0.8352, 0.5939], ["C", 0.4937, 0.3285, 0.5967], ["C", 0.6608, 0.6621, 0.5957], ["C", 0.8328, 0.0017, 0.5953], ["C", 0.6676, 0.1683, 0.5938], ["C", 0.8311, 0.4997, 0.5939], ["C", 0.999, 0.8335, 0.5935], ["C", 0.999, 0.3359, 0.5927], ["Si", 0.1662, 0.6658, 0.5516], ["Si", 0.3341, 0.001, 0.5529], ["Si", 0.1669, 0.1663, 0.5522], ["Si", 0.3316, 0.4987, 0.5515], ["Si", 0.4995, 0.8342, 0.5513], ["Si", 0.4978, 0.3314, 0.5533], ["Si", 0.6653, 0.6649, 0.5518], ["Si", 0.8338, 0.001, 0.5516], ["Si", 0.667, 0.1676, 0.5523], ["Si", 0.8333, 0.4996, 0.5523], ["Si", 0.0005, 0.8334, 0.552], ["Si", 0.9997, 0.3344, 0.5517], ["C", 0.1667, 0.5, 0.5381], ["C", 0.3333, 0.8333, 0.5381], ["C", 0.1667, 1.0, 0.5381], ["C", 0.3333, 0.3333, 0.5381], ["C", 0.5, 0.6667, 0.5381], ["C", 0.5, 0.1667, 0.5381], ["C", 0.6667, 0.5, 0.5381], ["C", 0.8333, 0.8333, 0.5381], ["C", 0.6667, 1.0, 0.5381], ["C", 0.8333, 0.3333, 0.5381], ["C", 0.0, 0.6667, 0.5381], ["C", 0.0, 0.1667, 0.5381], ["Si", 0.1667, 0.5, 0.4961], ["Si", 0.3333, 0.8333, 0.4961], ["Si", 0.1667, 1.0, 0.4961], ["Si", 0.3333, 0.3333, 0.4961], ["Si", 0.5, 0.6667, 0.4961], ["Si", 0.5, 0.1667, 0.4961], ["Si", 0.6667, 0.5, 0.4961], ["Si", 0.8333, 0.8333, 0.4961], ["Si", 0.6667, 1.0, 0.4961], ["Si", 0.8333, 0.3333, 0.4961], ["Si", 0.0, 0.6667, 0.4961], ["Si", 0.0, 0.1667, 0.4961], ["C", 0.1667, 0.6667, 0.4821], ["C", 0.3333, 0.0, 0.4821], ["C", 0.1667, 0.1667, 0.4821], ["C", 0.3333, 0.5, 0.4821], ["C", 0.5, 0.8333, 0.4821], ["C", 0.5, 0.3333, 0.4821], ["C", 0.6667, 0.6667, 0.4821], ["C", 0.8333, 0.0, 0.4821], ["C", 0.6667, 0.1667, 0.4821], ["C", 0.8333, 0.5, 0.4821], ["C", 0.0, 0.8333, 0.4821], ["C", 0.0, 0.3333, 0.4821], ["Si", 0.1667, 0.6667, 0.4402], ["Si", 0.3333, 0.0, 0.4402], ["Si", 0.1667, 0.1667, 0.4402], ["Si", 0.3333, 0.5, 0.4402], ["Si", 0.5, 0.8333, 0.4402], ["Si", 0.5, 0.3333, 0.4402], ["Si", 0.6667, 0.6667, 0.4402], ["Si", 0.8333, 0.0, 0.4402], ["Si", 0.6667, 0.1667, 0.4402], ["Si", 0.8333, 0.5, 0.4402], ["Si", 0.0, 0.8333, 0.4402], ["Si", 0.0, 0.3333, 0.4402], ["C", 1.0, 0.5, 0.4264], ["C", 0.1667, 0.8333, 0.4264], ["C", 0.0, 0.0, 0.4264], ["C", 0.1667, 0.3333, 0.4264], ["C", 0.3333, 0.6667, 0.4264], ["C", 0.3333, 0.1667, 0.4264], ["C", 0.5, 0.5, 0.4264], ["C", 0.6667, 0.8333, 0.4264], ["C", 0.5, 1.0, 0.4264], ["C", 0.6667, 0.3333, 0.4264], ["C", 0.8333, 0.6667, 0.4264], ["C", 0.8333, 0.1667, 0.4264], ["Si", 1.0, 0.5, 0.3844], ["Si", 0.1667, 0.8333, 0.3844], ["Si", 0.0, 0.0, 0.3844], ["Si", 0.1667, 0.3333, 0.3844], ["Si", 0.3333, 0.6667, 0.3844], ["Si", 0.3333, 0.1667, 0.3844], ["Si", 0.5, 0.5, 0.3844], ["Si", 0.6667, 0.8333, 0.3844], ["Si", 0.5, 1.0, 0.3844], ["Si", 0.6667, 0.3333, 0.3844], ["Si", 0.8333, 0.6667, 0.3844], ["Si", 0.8333, 0.1667, 0.3844], ["C", 0.1667, 0.6667, 0.3704], ["C", 0.3333, 0.0, 0.3704], ["C", 0.1667, 0.1667, 0.3704], ["C", 0.3333, 0.5, 0.3704], ["C", 0.5, 0.8333, 0.3704], ["C", 0.5, 0.3333, 0.3704], ["C", 0.6667, 0.6667, 0.3704], ["C", 0.8333, 0.0, 0.3704], ["C", 0.6667, 0.1667, 0.3704], ["C", 0.8333, 0.5, 0.3704], ["C", 0.0, 0.8333, 0.3704], ["C", 0.0, 0.3333, 0.3704], ["H", 0.1667, 0.6667, 0.3467], ["H", 0.3333, 0.0, 0.3467], ["H", 0.1667, 0.1667, 0.3467], ["H", 0.3333, 0.5, 0.3467], ["H", 0.5, 0.8333, 0.3467], ["H", 0.5, 0.3333, 0.3467], ["H", 0.6667, 0.6667, 0.3467], ["H", 0.8333, 0.0, 0.3467], ["H", 0.6667, 0.1667, 0.3467], ["H", 0.8333, 0.5, 0.3467], ["H", 0.0, 0.8333, 0.3467], ["H", 0.0, 0.3333, 0.3467], ["Si", 0.003, 0.5041, 0.9974], ["Si", 0.1693, 0.8352, 0.001], ["Si", 0.0055, 0.9991, 0.9969], ["Si", 0.1704, 0.3368, 0.998], ["Si", 0.3341, 0.6681, 0.0016], ["Si", 0.3372, 0.17, 0.0012], ["Si", 0.5042, 0.5029, 0.9995], ["Si", 0.6636, 0.8285, 0.9988], ["Si", 0.501, 0.9996, 0.0021], ["Si", 0.6675, 0.3296, 0.0015], ["Si", 0.8332, 0.661, 0.0021], ["Si", 0.8316, 0.1647, 0.9995], ["C", 0.167, 0.6673, 0.0141], ["C", 0.3347, 0.0015, 0.0145], ["C", 0.1672, 0.1688, 0.013], ["C", 0.3354, 0.5001, 0.0134], ["C", 0.5013, 0.8329, 0.0144], ["C", 0.5038, 0.3367, 0.014], ["C", 0.6688, 0.6669, 0.0142], ["C", 0.8349, 0.9978, 0.0112], ["C", 0.6684, 0.1652, 0.0159], ["C", 0.8356, 0.496, 0.0145], ["C", 0.0003, 0.8324, 0.0137], ["C", 0.0019, 0.3347, 0.0113], ["Si", 0.1659, 0.6663, 0.0558], ["Si", 0.3334, 0.0002, 0.0561], ["Si", 0.166, 0.1672, 0.0552], ["Si", 0.3334, 0.4992, 0.0555], ["Si", 0.5005, 0.8333, 0.056], ["Si", 0.5009, 0.3345, 0.0559], ["Si", 0.6668, 0.6668, 0.0558], ["Si", 0.8337, 0.9992, 0.0546], ["Si", 0.6672, 0.1665, 0.0566], ["Si", 0.8343, 0.4988, 0.056], ["Si", 0.9999, 0.8336, 0.0556], ["Si", 0.0004, 0.3339, 0.0547], ["C", 0.1667, 0.5, 0.0697], ["C", 0.3333, 0.8333, 0.0697], ["C", 0.1667, 1.0, 0.0697], ["C", 0.3333, 0.3333, 0.0697], ["C", 0.5, 0.6667, 0.0697], ["C", 0.5, 0.1667, 0.0697], ["C", 0.6667, 0.5, 0.0697], ["C", 0.8333, 0.8333, 0.0697], ["C", 0.6667, 1.0, 0.0697], ["C", 0.8333, 0.3333, 0.0697], ["C", 0.0, 0.6667, 0.0697], ["C", 0.0, 0.1667, 0.0697], ["Si", 0.1667, 0.5, 0.1117], ["Si", 0.3333, 0.8333, 0.1117], ["Si", 0.1667, 1.0, 0.1117], ["Si", 0.3333, 0.3333, 0.1117], ["Si", 0.5, 0.6667, 0.1117], ["Si", 0.5, 0.1667, 0.1117], ["Si", 0.6667, 0.5, 0.1117], ["Si", 0.8333, 0.8333, 0.1117], ["Si", 0.6667, 1.0, 0.1117], ["Si", 0.8333, 0.3333, 0.1117], ["Si", 0.0, 0.6667, 0.1117], ["Si", 0.0, 0.1667, 0.1117], ["C", 0.1667, 0.6667, 0.1257], ["C", 0.3333, 0.0, 0.1257], ["C", 0.1667, 0.1667, 0.1257], ["C", 0.3333, 0.5, 0.1257], ["C", 0.5, 0.8333, 0.1257], ["C", 0.5, 0.3333, 0.1257], ["C", 0.6667, 0.6667, 0.1257], ["C", 0.8333, 0.0, 0.1257], ["C", 0.6667, 0.1667, 0.1257], ["C", 0.8333, 0.5, 0.1257], ["C", 0.0, 0.8333, 0.1257], ["C", 0.0, 0.3333, 0.1257], ["Si", 0.1667, 0.6667, 0.1675], ["Si", 0.3333, 0.0, 0.1675], ["Si", 0.1667, 0.1667, 0.1675], ["Si", 0.3333, 0.5, 0.1675], ["Si", 0.5, 0.8333, 0.1675], ["Si", 0.5, 0.3333, 0.1675], ["Si", 0.6667, 0.6667, 0.1675], ["Si", 0.8333, 0.0, 0.1675], ["Si", 0.6667, 0.1667, 0.1675], ["Si", 0.8333, 0.5, 0.1675], ["Si", 0.0, 0.8333, 0.1675], ["Si", 0.0, 0.3333, 0.1675], ["C", 1.0, 0.5, 0.1814], ["C", 0.1667, 0.8333, 0.1814], ["C", 0.0, 0.0, 0.1814], ["C", 0.1667, 0.3333, 0.1814], ["C", 0.3333, 0.6667, 0.1814], ["C", 0.3333, 0.1667, 0.1814], ["C", 0.5, 0.5, 0.1814], ["C", 0.6667, 0.8333, 0.1814], ["C", 0.5, 1.0, 0.1814], ["C", 0.6667, 0.3333, 0.1814], ["C", 0.8333, 0.6667, 0.1814], ["C", 0.8333, 0.1667, 0.1814], ["Si", 1.0, 0.5, 0.2234], ["Si", 0.1667, 0.8333, 0.2234], ["Si", 0.0, 0.0, 0.2234], ["Si", 0.1667, 0.3333, 0.2234], ["Si", 0.3333, 0.6667, 0.2234], ["Si", 0.3333, 0.1667, 0.2234], ["Si", 0.5, 0.5, 0.2234], ["Si", 0.6667, 0.8333, 0.2234], ["Si", 0.5, 1.0, 0.2234], ["Si", 0.6667, 0.3333, 0.2234], ["Si", 0.8333, 0.6667, 0.2234], ["Si", 0.8333, 0.1667, 0.2234], ["C", 0.1667, 0.6667, 0.2373], ["C", 0.3333, 0.0, 0.2373], ["C", 0.1667, 0.1667, 0.2373], ["C", 0.3333, 0.5, 0.2373], ["C", 0.5, 0.8333, 0.2373], ["C", 0.5, 0.3333, 0.2373], ["C", 0.6667, 0.6667, 0.2373], ["C", 0.8333, 0.0, 0.2373], ["C", 0.6667, 0.1667, 0.2373], ["C", 0.8333, 0.5, 0.2373], ["C", 0.0, 0.8333, 0.2373], ["C", 0.0, 0.3333, 0.2373], ["H", 0.1667, 0.6667, 0.2611], ["H", 0.3333, 0.0, 0.2611], ["H", 0.1667, 0.1667, 0.2611], ["H", 0.3333, 0.5, 0.2611], ["H", 0.5, 0.8333, 0.2611], ["H", 0.5, 0.3333, 0.2611], ["H", 0.6667, 0.6667, 0.2611], ["H", 0.8333, 0.0, 0.2611], ["H", 0.6667, 0.1667, 0.2611], ["H", 0.8333, 0.5, 0.2611], ["H", 0.0, 0.8333, 0.2611], ["H", 0.0, 0.3333, 0.2611], ["O", 0.7729, 0.8377, 0.7113], ["Zr", 0.6004, 0.2936, 0.8953], ["O", 0.5351, 0.0165, 0.6455], ["Zr", 0.6368, 0.627, 0.7124], ["O", 0.1714, 0.202, 0.7836], ["Si", 0.3821, 0.5687, 0.6641], ["O", 0.2627, 0.7002, 0.8999], ["O", 0.5064, 0.389, 0.7248], ["O", 0.1437, 0.1956, 0.8856], ["O", 0.1395, 0.0598, 0.8318], ["O", 0.8863, 0.3837, 0.6947], ["O", 0.4478, 0.3146, 0.8038], ["Zr", 0.2942, 0.7878, 0.8], ["O", 0.7451, 0.2486, 0.8659], ["O", 0.2794, 0.1288, 0.6473], ["O", 0.4009, 0.2595, 0.9082], ["Zr", 0.9393, 0.4098, 0.8598], ["Zr", 0.6832, 0.1801, 0.6719], ["O", 0.238, 0.8937, 0.8664], ["O", 0.4266, 0.6601, 0.7338], ["O", 0.3254, 0.6637, 0.9656], ["O", 0.4833, 0.6134, 0.8232], ["N", 0.037, 0.0027, 0.959], ["O", 0.6425, 0.6787, 0.8653], ["O", 0.3452, 0.4437, 0.865], ["O", 0.6881, 0.5539, 0.8078], ["O", 0.1546, 0.0092, 0.7524], ["O", 0.8931, 0.8947, 0.8054], ["Si", 0.0247, 0.88, 0.8234], ["O", 0.7993, 0.4817, 0.915], ["O", 0.439, 0.4747, 0.644], ["N", 0.3168, 0.818, 0.7492], ["O", 0.8793, 0.0388, 0.7494], ["O", 0.6325, 0.1502, 0.9173], ["O", 0.7707, 0.0764, 0.8235], ["Si", 0.1903, 0.7279, 0.8706], ["O", 0.1887, 0.0025, 0.9161], ["O", 0.5122, 0.5177, 0.9629], ["O", 0.61, 0.2199, 0.7081], ["Zr", 0.529, 0.4542, 0.8389], ["O", 0.7946, 0.4457, 0.7504], ["Si", 0.5776, 0.6599, 0.9405], ["Zr", 0.9956, 0.6724, 0.6685], ["O", 0.9776, 0.2729, 0.7825], ["O", 0.4293, 0.0092, 0.8083], ["O", 0.008, 0.5158, 0.6437], ["O", 0.988, 0.7392, 0.9232], ["Zr", 0.0863, 0.1707, 0.7437], ["O", 0.5307, 0.6648, 0.6814], ["Zr", 0.6139, 0.4258, 0.771], ["Zr", 0.5884, 0.0702, 0.8409], ["Zr", 0.6529, 0.7406, 0.7978], ["O", 0.4662, 0.191, 0.7588], ["O", 0.1805, 0.5505, 0.7822], ["Zr", 0.1925, 0.8871, 0.7261], ["O", 0.6392, 0.6257, 0.7585], ["O", 0.2603, 0.6798, 0.8429], ["O", 0.8267, 0.1109, 0.6959], ["Si", 0.171, 0.3427, 0.869], ["O", 0.804, 0.1595, 0.9633], ["N", 0.0127, 0.5243, 0.9579], ["N", 0.1404, 0.8499, 0.8026], ["O", 0.8262, 0.6326, 0.9665], ["Si", 0.4812, 0.8219, 0.7495], ["N", 0.0604, 0.6411, 0.7164], ["O", 0.3343, 0.0851, 0.7073], ["N", 0.4734, 0.19, 0.8578], ["O", 0.947, 0.81, 0.8545], ["O", 0.1133, 0.1574, 0.693], ["Zr", 0.2229, 0.199, 0.9358], ["O", 0.0919, 0.3497, 0.7274], ["Si", 0.877, 0.4979, 0.7187], ["O", 0.6699, 0.3228, 0.6449], ["O", 0.637, 0.8007, 0.9628], ["Si", 0.0874, 0.8925, 0.9419], ["Si", 0.1322, 0.0498, 0.6689], ["O", 0.3466, 0.1864, 0.9655], ["Zr", 0.2679, 0.0902, 0.8734], ["N", 0.0784, 0.331, 0.8364], ["Si", 0.4732, 0.2184, 0.7227], ["Zr", 0.2095, 0.5721, 0.7328], ["Zr", 0.2026, 0.5527, 0.9334], ["Si", 0.0587, 0.4174, 0.8027], ["O", 0.1721, 0.8418, 0.9647], ["O", 0.5157, 0.0139, 0.9661], ["O", 0.0846, 0.8965, 0.687], ["Zr", 0.8147, 0.6667, 0.8852], ["O", 0.1803, 0.3487, 0.9599], ["O", 0.7123, 0.6877, 0.9203], ["O", 0.148, 0.3294, 0.6427], ["O", 0.001, 0.0023, 0.6443], ["O", 0.6057, 0.9447, 0.728], ["O", 0.1571, 0.8115, 0.6424], ["Si", 0.9014, 0.5789, 0.9421], ["Zr", 0.2928, 0.0942, 0.7913], ["O", 0.5319, 0.8923, 0.8624], ["O", 0.6929, 0.4708, 0.8655], ["Zr", 0.0323, 0.3044, 0.6795], ["O", 0.0149, 0.6172, 0.8725], ["N", 0.5283, 0.8229, 0.7848], ["Zr", 0.4596, 0.6842, 0.8699], ["O", 0.9474, 0.4621, 0.8172], ["O", 0.8398, 0.6695, 0.6437], ["O", 0.2443, 0.5032, 0.6873], ["O", 0.855, 0.1993, 0.644], ["O", 0.4453, 0.6263, 0.9169], ["Si", 0.6555, 0.1546, 0.9519], ["O", 0.799, 0.5781, 0.7006], ["Zr", 0.9627, 0.1215, 0.8114], ["O", 0.0998, 0.4118, 0.8919], ["O", 0.6657, 0.3051, 0.9652], ["O", 0.3468, 0.6664, 0.6417], ["Si", 0.7703, 0.9826, 0.7205]]}, "definitions": "The barrier for holes is the channel's valence edge less the insulator's, and that for electrons is the insulator's conduction edge less the channel's. By our own rule, the glass's valence edge passes over one filled level for every 20 anions, which in oxides usually puts it 0.2 to 0.7 eV under the highest, and with nitrogen can put it further. Its conduction edge passes over up to as many empty levels that are spread over fewer than ten atoms.", "run_times": ["r²SCAN and HSE06 on the channel's crystal (8 atoms): 8 s on 16 vCPUs (Intel Xeon).", "melt, quench and vibrations of the glass with PET-MAD, 6 runs (102 atoms): 2,587 to 2,703 s each on 4 vCPUs (AMD EPYC).", "r²SCAN relaxation of the glass in the DFT code, 6 runs (102 atoms): 166 to 780 s each on 16 vCPUs (AMD EPYC, Intel Xeon).", "levels of the glass in the DFT code, once with HSE06 and twice with dielectric-dependent PBE0, 6 runs (102 atoms): 200 to 334 s each on 16 vCPUs (AMD EPYC, Intel Xeon).", "melt and quench of the insulator on the channel with PET-MAD, 10 runs (281 atoms): 1,147 to 3,173 s each on 16 vCPUs (AMD EPYC).", "r²SCAN relaxation of the stack in the DFT code, 10 runs (377 atoms): 172 to 759 s each on 16 vCPUs (AMD EPYC, Intel Xeon)."]}